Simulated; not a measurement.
{"step": "cyclo[C(CH(CH3)2)CHCHC(CH3)(O)CHCH]* → cymene* + O*", "abbreviations": {"cymene": "p-cymene, C10H14"}, "face": "Ru(10-11)", "about": "Part of a network of reactions for the thermal atomic layer deposition of Ru on itself. The slab was cut from the crystal at rev-vdW-DF2's lattice (a = 2.711, c = 4.276 Å), and is 6.5 Å thick, with its lowest 50% of atoms held. In rev-vdW-DF2 its surface energy is 10% above that of the lowest face that was tried, (0001). In rev-vdW-DF2's tests of this slab with Cl, CO and an adatom, a finer k-mesh than the energies' moved an energy of adsorption by up to 0.02 eV (1.0%), a wider cell (where the site was the same) by 0.008 eV (0.4%), and more held layers by 0.09 eV (4.8%), where the percentages are of those energies' mean size.", "method": "Plane-wave PAW DFT in our DFT code. rev-vdW-DF2 made the structures and vibrations, from starts that learned potentials proposed, and r²SCAN+rVV10, optB88-vdW and RPBE are single points on those structures. optB88-vdW is close kin to rev-vdW-DF2, so their agreement shows little, and RPBE has no dispersion, so it binds large fragments too weakly. A star marks what is adsorbed. Each fragment is alone in its cell on a clean face, where a film that grows is crowded and rough. Energies are electronic, with no zero-point energy unless they say so. The slab is Ru96, with its lowest 48 atoms held, in a cell of 1.59 nm² by 25 Å, with a dipole correction. Its k-mesh is 2×2 shifted for structures and 2×2 shifted for energies, which are extrapolated from a Gaussian smearing of 0.2 eV. Each energy had a search for lower electronic states. rev-vdW-DF2's also tested for a magnet, and the other methods have spin only where it found one. Wavenumbers are with the slab held still, so by the reduced mass the stretch of a bond to one of its atoms is too low, by up to about half where that atom is much the lighter. Reactants and products are each at their lowest found, and apart, from runs that aren't among those timed here. Atoms count as bonded within 1.22 times the sum of their covalent radii plus 0.1 Å, and hollows of different stacking aren't told apart.", "search": "The learned potential PET-MAD began 18 scans and 40 guesses with the bonds half made, and refined the lowest, which it also tried at 24 other places. Another learned potential climbed from 32 copies of the lowest tops. DFT tried 3 of the lowest paths, and a lower one may exist. Moves between sites and conformers are taken to be faster than the step. One calculator jumped between all these structures, which is the likely cause of any warning on its trajectory's energy.", "known_errors": ["Against 15 barriers of small molecules on Ru, Rh, Ir and NiAl, derived from measurements (three are those of functionals that match molecular beams, one of them RPBE), the mean absolute error was 0.41 eV (46% of the mean size) in rev-vdW-DF2, 0.50 (55%) in r²SCAN+rVV10, 0.35 (39%) in optB88-vdW and 0.16 (18%) in RPBE. On average rev-vdW-DF2 put the 7 from the gas 0.56 eV (77%) too low, the 5 splittings on the surface 0.29 eV (31%) too low and the 3 recombinations 0.28 eV (22%) too high. In rev-vdW-DF2, 29 differences between them of over 0.2 eV (0.87 on average) were 58% off, and 86% had the right sign. So rev-vdW-DF2 missed our pass mark (0.2 eV and 25%, with differences under 50% off and 85% right in sign). RPBE met it. Trends between faces are barely tested. No measured case had a halogen, a precursor or a large ligand, or was on Mo or a silicide.", "A random 162 steps were searched again on PET-MAD alone, about three times as hard and from another seed. In rev-vdW-DF2 its top was over 0.1 eV lower (about 14% of a typical barrier) in 24, and that much higher in 11. Only 10 of the lower ones were converged saddles that lead to the products, and those were at most 0.5 eV lower.", "As a test of the program alone, VASP made r²SCAN+rVV10 single points on the same structures for 1099 steps of smaller fragments without spin. Its barriers differed from our DFT code's by a mean 0.004 eV (0.6% of their mean size), and by at most 0.03."], "outcome": "The top is a saddle that was converged on DFT's forces, with a negative curvature along its mode. DFT relaxations from its two sides gave the structures before and after it. Those could stop at 0.05 eV/Å, so either may be a shelf and no true minimum.", "top_above_the_reactants_eV": {"rev-vdW-DF2": 0.42, "r²SCAN+rVV10": 0.49, "optB88-vdW": 0.41, "RPBE": 0.43, "range": "0.08 eV, 18% of their mean size (0.08 eV without RPBE)"}, "reaction_energy_eV": {"rev-vdW-DF2": -1.17, "r²SCAN+rVV10": -1.24, "optB88-vdW": -1.16, "RPBE": -1.15, "range": "0.09 eV, 8% of their mean size (0.08 eV without RPBE)", "signs": "agree"}, "rates": {"about": "By transition-state theory, at kT/h over the highest in free energy of the top and the two sides, with no tunnelling, diffusion or count of equivalent paths. Where two fragments meet, a constant is per site, and is to be multiplied by both coverages. The adsorbate's atoms vibrate harmonically on a rigid slab, with imaginary modes and those under 50 cm⁻¹ raised to that, which understates the entropy of what is loosely bound.", "°C": [200, 300, 400], "forward": {"rev-vdW-DF2_zero_point_change_to_the_top_eV": -0.06, "rev-vdW-DF2_prefactor_over_the_top_at_300_°C_per_s": "9.1e+12", "log10_rate_constant_per_s": {"rev-vdW-DF2": [9.0, 9.8, 10.3], "r²SCAN+rVV10": [8.3, 9.2, 9.8], "optB88-vdW": [9.1, 9.8, 10.4], "RPBE": [9.0, 9.7, 10.2], "range": [0.8, 0.6, 0.6], "range_without_RPBE": [0.8, 0.6, 0.6]}}, "backward": {"rev-vdW-DF2_zero_point_change_to_the_top_eV": -0.01, "rev-vdW-DF2_prefactor_over_the_top_at_300_°C_per_s": "5.3e+12", "log10_rate_constant_per_s": {"rev-vdW-DF2": [-4.1, -1.2, 0.9], "r²SCAN+rVV10": [-5.6, -2.4, -0.1], "optB88-vdW": [-3.9, -1.0, 1.1], "RPBE": [-4.0, -1.1, 1.0], "range": [1.7, 1.4, 1.2], "range_without_RPBE": [1.7, 1.4, 1.2]}}}, "in_rev-vdW-DF2": {"apart": {"cyclo[C(CH(CH3)2)CHCHC(CH3)(O)CHCH]*": "C to 1 Ru (×5); O to 2 Ru", "cymene*": "C to 1 Ru (×6)", "O*": "O to 3 Ru"}, "along_the_path": {"before": {"eV_against_the_top_on_the_structures_mesh": -0.43, "parting_C16–O21_Å": 1.48, "bonded": "C to 1 Ru (×5); O to 2 Ru"}, "top": {"eV_against_the_top_on_the_structures_mesh": 0.0, "parting_C16–O21_Å": 2.0, "bonded": "C to 1 Ru (×4); O to 2 Ru; C to 2 Ru"}, "after": {"eV_against_the_top_on_the_structures_mesh": -1.13, "parting_C16–O21_Å": 3.5, "bonded": "C to 1 Ru (×4); O to 3 Ru; C to 2 Ru"}}, "at_the_top": {"bonds_to_the_slab_Å": {"C11–Ru(s)": [2.13], "C12–Ru(s)": [2.33], "C14–Ru(s)": [2.18], "O21–Ru(s)": [1.96, 1.96], "C22–Ru(s)": [2.17], "C24–Ru(s)": [2.33, 2.51]}, "own_bonds_Å": {"C1–C5": 1.53, "C5–C7": 1.54, "C5–C11": 1.52, "C11–C12": 1.44, "C12–C14": 1.48, "C14–C16": 1.47, "C16–C17": 1.5, "C16–C22": 1.46, "C11–C24": 1.45, "C22–C24": 1.48}, "bader_charge_e": -1.03, "bader_charges_e": {"C1": 0.01, "C5": 0.08, "C7": 0.02, "C11": -0.08, "C12": -0.15, "C14": -0.12, "C16": 0.12, "C17": 0.05, "O21": -0.83, "C22": -0.12, "C24": -0.17}, "work_function_eV": {"clean": 5.2, "with_it": 4.34}, "d_band_centre_of_the_bonded_atoms_when_clean_eV": -1.37, "largest_move_of_a_slab_atom_Å": 0.13, "wavenumbers_cm-1": "308i 47 54 78 112 116 195 201 220 239 259 261 294 302 322 347 367 409 411 454 494 521 526 580 650 670 742 817 835 848 866 893 900 923 937 976 981 1004 1018 1070 1081 1099 1117 1156 1184 1245 1263 1274 1298 1337 1346 1347 1357 1359 1373 1416 1417 1427 1432 1445 1449 2801 2881 2889 2892 2910 2932 2966 2995 2999 3006 3007 3012 3012 3037", "structure_Å": "C1 0.00 0.00 3.19; H2 0.62 -0.73 3.74; H3 0.05 0.95 3.74; H4 0.46 0.15 2.20; C5 -1.43 -0.51 3.08; H6 -1.42 -1.51 2.62; C7 -2.06 -0.63 4.49; H8 -3.07 -1.05 4.45; H9 -2.12 0.36 4.97; H10 -1.44 -1.28 5.12; C11 -2.34 0.36 2.22; C12 -2.12 1.77 1.98; H13 -1.14 2.18 2.27; C14 -3.23 2.74 1.93; H15 -2.98 3.72 2.37; C16 -4.54 2.22 2.34; C17 -5.12 2.70 3.64; H18 -5.01 3.78 3.76; H19 -4.54 2.21 4.45; H20 -6.17 2.41 3.75; O21 -5.87 3.35 1.36; C22 -4.83 0.85 1.92; H23 -5.75 0.42 2.35; C24 -3.68 -0.08 1.90; H25 -3.93 -1.13 2.19; Ru(s) -2.31 0.40 0.09; Ru(s) -3.22 2.95 -0.24; Ru(s) -5.24 4.68 0.07; Ru(s) -7.06 2.49 0.06; Ru(s) -4.99 0.82 -0.25; Ru(s) -4.12 -1.68 0.02"}}, "notes": ["Whatever has over nine atoms other than H is in a wider cell than the rest. Each energy is taken against its own cell's clean slab."], "run_times": ["a search for a fragment's poses with the learned potential PET-MAD (121 atoms): 1,174 s on 16 vCPUs (AMD EPYC).", "a search for a step's saddles with the learned potential PET-MAD (121 atoms): 3,557 s on 16 vCPUs (Intel Xeon).", "rev-vdW-DF2 search for a saddle and its ends in our DFT code, with the learned potential PET-MAD choosing the steps (121 atoms): 2,609 s on 16 vCPUs (Intel Xeon).", "rev-vdW-DF2 relaxation of a slab in our DFT code (96 atoms): 107 s on 16 vCPUs (Intel Xeon).", "rev-vdW-DF2 single point on a slab in our DFT code, with a search for lower electronic states, 3 runs (96 to 121 atoms): 45 to 1,508 s each on 16 vCPUs (AMD EPYC, Intel Xeon).", "r²SCAN+rVV10 single point on a slab in our DFT code, with a search for lower electronic states, 2 runs (96 to 121 atoms): 422 to 1,562 s each on 16 vCPUs (Intel Xeon).", "optB88-vdW single point on a slab in our DFT code, with a search for lower electronic states, 2 runs (96 to 121 atoms): 58 to 97 s each on 16 vCPUs (AMD EPYC, Intel Xeon).", "RPBE single point on a slab in our DFT code, with a search for lower electronic states, 2 runs (96 to 121 atoms): 39 to 92 s each on 16 vCPUs (AMD EPYC).", "searches for saddles and their ends with a learned potential, and not DFT (121 atoms): 23 s on one shared H100.", "rev-vdW-DF2 force constants of an adsorbate by finite differences in our DFT code, 5 runs (121 atoms): 1,127 to 3,495 s each on 16 vCPUs (AMD EPYC, Intel Xeon)."]}